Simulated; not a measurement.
{"formula": "MgNi5Ga2", "space_group": "I4/mmm", "property": "electric field gradients and quadrupole couplings", "method": {"name": "r²SCAN", "program": "our DFT code", "known_error": "In our tests on 74 crystals, 83 quadrupole couplings of various elements lay typically 10% from the measured ones, and within 25% four times in five, though small ones can be far off."}, "notes": ["The gradients are for atoms at rest. Vzz is the tensor's principal value of largest size. A coupling is the size of eQVzz/h, for the isotope's tabulated quadrupole moment Q (Stone, IAEA, INDC(NDS)-0833, 2021). A site's number counts its element's sites in the structure's order."], "caution": "Some of these results are doubtful; see the notes after them.", "structure": {"cell": {"a": 4.147, "c": 10.977}, "sites": [["Mg", "2a", 0, 0, 0], ["Ni", "2b", 0, 0, 0.5], ["Ni", "8g", 0, 0.5, 0.1295], ["Ga", "4e", 0, 0, 0.2578]], "relaxed_in": "r²SCAN", "starting_structure": "a calculated one from the Alexandria database"}, "values": {"sites": {"Mg": {"Vzz_1e21_V_per_m2": 0.43, "asymmetry": 0.0, "isotope": "25Mg", "quadrupole_coupling_size_MHz": 2.06, "highest_NQR_line_MHz": 0.619}, "Ni1": {"Vzz_1e21_V_per_m2": 0.55, "asymmetry": 0.0, "isotope": "61Ni", "quadrupole_coupling_size_MHz": 2.16, "highest_NQR_line_MHz": 1.08}, "Ni2": {"Vzz_1e21_V_per_m2": 1.47, "asymmetry": 0.18, "isotope": "61Ni", "quadrupole_coupling_size_MHz": 5.75, "highest_NQR_line_MHz": 2.89}, "Ga": {"Vzz_1e21_V_per_m2": -1.83, "asymmetry": 0.0, "Vzz_axis": "along c (towards a neighbouring Ni)", "isotope": "69Ga", "quadrupole_coupling_size_MHz": 7.57, "highest_NQR_line_MHz": 3.78}}}, "ground_state": {"method": "r²SCAN", "program": "our DFT code", "energy_above_hull_meV_per_atom": 92, "magnetic_order": "none"}, "notes_on_the_results": {"notes": ["By Löwdin's projections, Ga's p orbital along the axis of Vzz holds 1.00 electrons, and the two across it 0.84 each on average. These counts move charge from anions to cations, so they compare only between sites with like neighbours, and to about 0.03 electron. In our tests an imbalance of under 0.2 electron followed the gradient poorly.", "The gradient at Ni1 and Ni2 is less sure than the known error says. In our repeats of gradients over 0.3 × 10²¹ V/m² that passed our other checks, our DFT code's and VASP's sizes differed by over a quarter at 17 of 48 sites of Ni and 12 of 44 of Ir, against 4% of all others.", "At Mg, Ni1 and Ni2, a coarser mesh of k-points may change the gradient by up to a quarter, or by 0.04 × 10²¹ V/m² where it is small."]}, "run_times": {"this_property": ["Our DFT code, r²SCAN single point with electric field gradients (8 atoms, 4,000 k-points): 15 s on 16 vCPUs (AMD EPYC).", "Our DFT code, r²SCAN single point with electric field gradients (8 atoms, 1,944 k-points): 32 s on 4 vCPUs (AMD EPYC).", "Our DFT code, r²SCAN single point (8 atoms, 864 k-points): 24 s on 4 vCPUs (AMD EPYC).", "Together these used 7.7 vCPU-minutes."]}}